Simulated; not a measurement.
{"conductor": "Pd2Si (Fe2P type)", "space_group": "P-62m (189)", "shape": "a free-standing wire along [0001]", "atoms_in_the_bare_cut's_repeat": "Pd2Si2", "nominal_diameter_nm_at_r²SCAN's_lattice": 0.45, "series": ["The wires of Pd2Si (Fe2P type) along [0001]"], "about": "The ballistic conductance counts the channels that are open along the current, with the atoms at rest. It's the most that this perfect periodic structure could pass, with ideal contacts, and isn't a resistivity: a real line conducts far less once it's longer than a mean free path, and roughness can scatter its surface's states most.", "method": "Plane-wave PAW DFT in VASP, in r²SCAN, PBEsol, RPBE and PBEsol+SOC, at 450 eV, with the datasets Si and Pd, about 11 Å of vacuum and no dipole correction. The structure is r²SCAN's, and in PBEsol and RPBE it's scaled evenly to that method's own bulk volume, without being relaxed again. PBEsol+SOC adds spin–orbit coupling to PBEsol's converged potential, without further self-consistency. The self-consistent run, which gives the work function, has a Gaussian smearing of 0.06 eV, and k-points that span 60 Å or more. In its fixed potential we took the bands and their slopes at 72 k-points in r²SCAN, on a mesh that is 4 times as fine near the Fermi level. Our own script then continued each level linearly across its cell of that mesh, found the chemical potential at 300 K, and averaged the number of open channels over the electrons' energies. The bulk's values are calculated likewise, along the same direction. The nominal diameter and cross-section are those of a cylinder that holds the conductor's atoms at the bulk's mean volume for an atom. The excess energy is at 0 K, over as much of the bulk crystal as its atoms make, with the rest as diamond Si. That is a lower bound, as the conductor may form a richer compound before it can stand beside that element. 1 fΩ m² is 10⁻¹⁵ Ω m², and one quantum is 77.5 µS.", "structure_found_by": "Of the round cuts of about this diameter through the crystal, we took the one that breaks the fewest bonds for its girth and keeps near the formula, by a count of bonds and not by DFT. It keeps r²SCAN's bulk lattice along its axis, in the shortest repeat. PBEsol relaxed all its atoms, both as cut and from a shaken start with no symmetry. The shaken one ended no lower, to within 4 meV, so r²SCAN then relaxed the other. Longer repeats and other packings weren't searched, so it needn't be the lowest form, and a real wire might reconstruct or break up. r²SCAN's relaxation has 0.1 eV of smearing, and k-points that span 80 Å or more. With those it also tried a start with parallel moments and one with mixed signs. No moment of 0.1 μB stayed that lowers the cell by 3 meV, so the final runs start with no spin. r²SCAN was also searched again with its final run's settings, from parallel and mixed moments, and the lowest settled state is taken if it's over 3 meV lower, in that method alone and with no further relaxation.", "tests": "Our sums gave free electrons' exact conductance within 1% in one, two and three dimensions, but they can miscount at a node or a small gap, usually upwards, unless the mesh there is very fine. Several metals' bulk conductances are within about 1% of those that a second code, our DFT code, gave by another method, and CoSi's and CuAl2's within 3%. A finer mesh moved most tested bulks' by at most about 1%. In six wires, of Cu, Ru, Mo, NiAl, CoSi and NbAs, a cutoff of 600 eV, 5 Å more vacuum or denser k-points in the self-consistent run moved r²SCAN's conductance by at most 1.3%, its excess energy by 0.2% and its work function by 0.09 eV (2%). Two other settings matter more. ", "lab_check": "The conductance hasn't been checked against measurements. The work functions missed our check, on 24 clean faces of ten elements, in films of 1.5 nm or more, against Derry, Kern and Worth's recommended values (as arXiv:1902.07811 quotes them). On average r²SCAN's were 0.28 eV (5.9%) off, PBEsol's 0.20 eV (4.2%) and RPBE's 0.41 eV (8.7%), mostly too low, where our mark was 5%. Their changes between faces were 38 to 43% off, against a mark of 35%, though about 89% had the right sign.", "doubts": ["Some of these results are doubtful; see the notes after them."], "results": {"r²SCAN": {"ballistic_conductance_along": {"[0001]": {"in_quanta_of_2e2_over_h": 0.0004, "per_area_of_the_cross_section_per_fOhm_m2": 0.0002, "the_bulk's_per_fOhm_m2": 0.469, "over_the_bulk's": 0.0004, "quanta_with_the_chemical_potential_shifted_by_eV": {"-0.2": 0.258, "-0.1": 0.0066, "+0.1": 0.0126, "+0.2": 0.463}, "conductivity_over_the_bulk's_if_all_states_had_one_lifetime": 0.0001}}, "gap_eV": 0.47, "density_of_states_at_the_chemical_potential_per_eV_and_atom_of_the_conductor": 0.0009, "the_bulk's_density_of_states": 0.192, "work_function_eV": 4.1, "excess_energy_eV_per_atom": 1.403, "excess_energy_per_nominal_surface_J_m2": 1.8, "another_state_of_the_spins": {"from": "larger starting moments", "the_cell's_energy_over_the_state_above_eV": 0.055, "moments_muB": {"least": 0.12, "most": 0.14, "sum": 0.5}}}, "PBEsol": {"lengths_scaled_by": 0.9935, "ballistic_conductance_along": {"[0001]": {"in_quanta_of_2e2_over_h": 0.0012, "per_area_of_the_cross_section_per_fOhm_m2": 0.0006, "the_bulk's_per_fOhm_m2": 0.478, "over_the_bulk's": 0.0012, "quanta_with_the_chemical_potential_shifted_by_eV": {"-0.2": 0.516, "-0.1": 0.017, "+0.1": 0.0404, "+0.2": 1.17}, "conductivity_over_the_bulk's_if_all_states_had_one_lifetime": 0.0002}}, "gap_eV": 0.42, "density_of_states_at_the_chemical_potential_per_eV_and_atom_of_the_conductor": 0.0023, "the_bulk's_density_of_states": 0.198, "work_function_eV": 4.09, "excess_energy_eV_per_atom": 1.478, "excess_energy_per_nominal_surface_J_m2": 1.92}, "RPBE": {"lengths_scaled_by": 1.0131, "ballistic_conductance_along": {"[0001]": {"in_quanta_of_2e2_over_h": 0.0009, "per_area_of_the_cross_section_per_fOhm_m2": 0.0004, "the_bulk's_per_fOhm_m2": 0.475, "over_the_bulk's": 0.0009, "quanta_with_the_chemical_potential_shifted_by_eV": {"-0.2": 0.411, "-0.1": 0.013, "+0.1": 0.028, "+0.2": 0.795}, "conductivity_over_the_bulk's_if_all_states_had_one_lifetime": 0.0001}}, "gap_eV": 0.43, "density_of_states_at_the_chemical_potential_per_eV_and_atom_of_the_conductor": 0.0022, "the_bulk's_density_of_states": 0.212, "work_function_eV": 4.03, "excess_energy_eV_per_atom": 1.082, "excess_energy_per_nominal_surface_J_m2": 1.35}, "PBEsol+SOC": {"lengths_scaled_by": 0.9935, "ballistic_conductance_along": {"[0001]": {"in_quanta_of_2e2_over_h": 0.0013, "per_area_of_the_cross_section_per_fOhm_m2": 0.0006, "the_bulk's_per_fOhm_m2": 0.475, "over_the_bulk's": 0.0013, "quanta_with_the_chemical_potential_shifted_by_eV": {"-0.2": 0.546, "-0.1": 0.0194, "+0.1": 0.0422, "+0.2": 1.14}, "conductivity_over_the_bulk's_if_all_states_had_one_lifetime": 0.0002}}, "gap_eV": 0.41, "density_of_states_at_the_chemical_potential_per_eV_and_atom_of_the_conductor": 0.0026, "the_bulk's_density_of_states": 0.199}}, "agreement_on_the_conductance_per_area": {"[0001]": {"range_across_methods_as_percent_of_their_mean": 97, "it_is": "below the bulk's in every method"}}, "inside_the_wire": {"about": "In r²SCAN.", "a_bond_joins_atoms_of_the_ideal_cut_within_A": 3.06, "percent_of_the_bulk's_bonds_lost": 61, "mean_change_in_a_bond's_length_percent": 0.8, "widest_distance_across_between_nuclei_A": 3.1, "percent_of_atoms_that_lost_a_bond": 100}, "structure_in_r²SCAN": {"repeat_A": [[3.5042, 0.0, 0.0]], "currents'_directions": {"[0001]": [1.0, 0.0, 0.0]}, "atoms_A": [["Pd", 0.0, 4.567, 4.906], ["Pd", 1.752, 3.032, 7.566], ["Si", 0.0, 2.529, 5.962], ["Si", 0.0, 4.672, 7.2]]}, "notes_on_the_results": {"doubts": ["An atom moved by 0.6 Å from the ideal cut, so this has partly rebuilt itself, and may no longer have the named faces or the crystal's packing.", "In r²SCAN, PBEsol, RPBE and PBEsol+SOC it has a gap, so only thermal carriers conduct, and their number is very unsure, as these functionals usually underestimate gaps. The work function is then counted from within that gap.", "In r²SCAN two starts ended in different states of the spins. "]}, "run_times": ["r²SCAN relaxation of a bulk crystal, in VASP, 4 runs (2 to 9 atoms): 14 to 179 s each on 16 vCPUs (AMD EPYC, Intel Xeon).", "r²SCAN bands of a bulk crystal, in VASP (9 atoms): 724 s on 32 vCPUs (AMD EPYC).", "PBEsol relaxation of a bulk crystal, in VASP, 4 runs (2 to 9 atoms): 5 to 246 s each on 16 vCPUs (AMD EPYC, Intel Xeon).", "PBEsol bands of a bulk crystal, in VASP (9 atoms): 239 s on 32 vCPUs (AMD EPYC).", "RPBE relaxation of a bulk crystal, in VASP, 4 runs (2 to 9 atoms): 10 to 162 s each on 16 vCPUs (AMD EPYC, Intel Xeon).", "RPBE bands of a bulk crystal, in VASP (9 atoms): 246 s on 32 vCPUs (AMD EPYC).", "PBEsol bands with spin–orbit coupling of a bulk crystal, in VASP (9 atoms): 772 s on 32 vCPUs (AMD EPYC).", "PBEsol relaxation of a wire, in VASP, 2 runs (4 atoms): 81 to 91 s each on 16 vCPUs (AMD EPYC, Intel Xeon).", "r²SCAN relaxation of a wire, in VASP (4 atoms): 75 s on 16 vCPUs (AMD EPYC).", "r²SCAN single point of a wire, in VASP, 4 runs (4 atoms): 103 to 609 s each on 16 vCPUs (AMD EPYC).", "r²SCAN bands of a wire, in VASP (4 atoms): 183 s on 16 vCPUs (AMD EPYC).", "r²SCAN single point of a bulk crystal, in VASP, 2 runs (2 to 9 atoms): 27 to 136 s each on 16 vCPUs (AMD EPYC, Intel Xeon).", "PBEsol bands of a wire, in VASP (4 atoms): 79 s on 16 vCPUs (AMD EPYC).", "PBEsol single point of a bulk crystal, in VASP, 2 runs (2 to 9 atoms): 9 to 63 s each on 16 vCPUs (AMD EPYC, Intel Xeon).", "RPBE bands of a wire, in VASP (4 atoms): 84 s on 16 vCPUs (AMD EPYC).", "RPBE single point of a bulk crystal, in VASP, 2 runs (2 to 9 atoms): 9 to 77 s each on 16 vCPUs (AMD EPYC).", "PBEsol bands with spin–orbit coupling of a wire, in VASP (4 atoms): 326 s on 16 vCPUs (AMD EPYC)."]}